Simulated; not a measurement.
{"formula": "CoTcO4Br", "space_group": "P-1", "property": "magnetic ground state among collinear orders", "method": {"name": "r²SCAN+U+rVV10 (U = 2.3 eV on Co)", "program": "dft", "known_error": "On oxides and halides with a U in our tests, it told rightly whether a magnet has a net moment or is an antiferromagnet in 158 of 184, missed measured ordered moments by 0.3 μB on average, and gave an order to 10 of 11 that really have none. Its competing phases and elements may have used any of our builds. Put on one zero, their energies agreed within 0.13 meV per atom in nine of ten, but about one magnetic run in fifty ended in another state."}, "notes": ["The moments are spins alone, and a site's is that within a sphere whose radius is about 0.4 of its atom's shortest bond.", "A label such as O3 counts that element's sites, in the structure's order.", "In our tests on oxides, the gap in r²SCAN with a U missed measured ones by 0.5 eV on average, and was about as often too wide as too narrow.", "With a U, an order of the d orbitals can distort a crystal far more than it really does."], "caution": "Some of these results are doubtful; see the notes after them.", "structure": {"cell": {"a": 6.015, "b": 6.23, "c": 6.847, "alpha": 103.81, "beta": 109.15, "gamma": 98.05}, "sites": [["Co", "2i", 0.1766, 0.3883, 0.3859], ["Tc", "2i", 0.1783, 0.2369, 0.8405], ["O", "2i", 0.0296, 0.9566, 0.7116], ["O", "2i", 0.0984, 0.4048, 0.6646], ["O", "2i", 0.1048, 0.3329, 0.063], ["O", "2i", 0.4774, 0.2551, 0.9212], ["Br", "2i", 0.4586, 0.7697, 0.5733]], "relaxed_in": "r²SCAN+U+rVV10 (U = 2.3 eV on Co)", "starting_structure": "a calculated one from the Alexandria database"}, "values": {"magnetic_order": "antiferromagnetic", "kind_of_order_is_decided_in_this_method": true, "net_moment_μB_per_formula_unit": 0.0, "site_moments_μB": {"Co": [2.55, -2.55], "O3": [0.03, -0.03]}, "list_of_orders": [{"order": "the ground state's order (spins opposed in none of the Co–Co pairs at 3.29 Å, all at 3.60 Å, none at 5.60 Å and none at 5.77 Å)", "energy_meV_per_magnetic_atom": -1.0}, {"order": "spins opposed in none of the Co–Co pairs at 3.29 Å, all at 3.60 Å, all at 5.60 Å and half at 5.77 Å", "energy_meV_per_magnetic_atom": -0.2}, {"order": "parallel spins", "energy_meV_per_magnetic_atom": 0}, {"order": "spins opposed in none of the Co–Co pairs at 3.29 Å, none at 3.60 Å, none at 5.60 Å and all at 5.77 Å", "energy_meV_per_magnetic_atom": 0.4}, {"order": "spins opposed in all of the Co–Co pairs at 3.29 Å, all at 3.60 Å, all at 5.60 Å and all at 5.77 Å", "energy_meV_per_magnetic_atom": 1.5}]}, "ground_state": {"method": "r²SCAN+U+rVV10", "program": "dft", "energy_above_hull_meV_per_atom": 30}, "notes_on_the_results": {"notes": ["By their coarse meshes of k-points, the list's energies can be several meV off.", "The crystal's relaxation began in space group C2/m with 14 atoms in the primitive cell, and didn't keep that symmetry.", "Spins are parallel out to 3.29 Å, and opposed in all of the Co–Co pairs at 3.60 Å. The spins form alternating (102) layers, 2.3 Å apart.", "This is the lowest state found from 32 collinear starts. The list's distances and energies, per Co, are from rougher runs with fewer k-points, on one structure close to the final one. With the two compared states relaxed and with the full k-points, this state lies 1.0 meV per Co below parallel spins. The list leaves out further states.", "Parallel spins end 182 meV per Co lower from a later start than from their first one, which may come from another structure, other moments or another filling of the orbitals.", "The electrons with a U may settle in several states, and this is the lowest that a search found in this cell. The orbitals with a U have less symmetry than the starting structure, and the atoms were free to follow."]}}